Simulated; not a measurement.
{"material": "AlAs/Hg₀.₂₅Zn₀.₇₅Se on Ge(110)", "family": "junctions between semiconductors of different families", "design": {"substrate": "Ge", "face": "110", "first": "AlAs", "second": "Hg0.25Zn0.75Se"}, "junction": "AlAs/Hg₀.₂₅Zn₀.₇₅Se on Ge(110)", "substrate": "Ge", "face": "110", "method": "VASP. Each layer is strained to the substrate's lattice and relaxed in r²SCAN+rVV10. Its band edges are HSE06's, plus the shift that spin–orbit coupling gives the valence edge in r²SCAN. A superlattice of the two, relaxed in r²SCAN, lines them up. An alloy's conduction edge is the centre of its lowest unfolded valley. Its valence edge comes from the centre of its cell's three top levels, split again by the standard three-band formula, with its parents' calculated splitting under this strain and the cell's own strength of spin–orbit coupling.", "check_against_measurements": {"summary": "Against 14 measured junctions between families, the barrier for holes missed by 0.38 eV on average and by up to 0.75. Ten have germanium or its tin alloy as one side, six of them from one laboratory, and all ten steps came out too large in size. Only two join a III–V to a II–VI, and both came out about 0.2 eV too small. The other two, with silicon and copper chloride, came out 0.6 eV too small, and silicon-rich layers were left out of these rules after that was seen. Ten were measured on (001), where the offset depends on the interface's make-up, and all were calculated on (110). Barriers for electrons missed by 0.34 on average, their changes were no better than predicting none, and the gaps weren't scored.", "properties": {"barrier for holes": {"bar": "missed, with values 0.38 eV off on average against a bar of 0.34, though its error in a change is 0.17 where predicting no change has 0.49", "least_change_taken_as_resolved": "0.65 eV"}}, "failed": {"barrier for electrons": "an error in a change of 0.34 eV, against a bar of 0.17 and 0.33 for predicting no change"}}, "limits": "The atoms are at rest and the interfaces abrupt. Each layer is taken as coherent and uniform, whether or not it could be grown so. This method's gaps are mostly too small, by up to about 0.3 eV in cubic III–V compounds, 0.5 in cubic II–VI ones and 0.9 in ZnO, so it can close a narrow gap that is really open. Real interfaces between families mix and dope each other, which is left out. Against the centre of the top levels in cells of 256 atoms, in r²SCAN without spin–orbit coupling, an alloy's valence edge was mostly within 0.04 eV, but up to 0.12 too low in alloys of very unlike anions, whose highest, partly localised level lay up to 0.18 above it. The small cell also mixes the valleys, so the conduction edge can lie 0.3 eV above the cell's lowest level, and is then uncertain by about 0.1.", "definition": "A barrier is the step in energy that a carrier meets in passing from the first layer into the second, as the mean of the superlattice's two interfaces. For electrons it is the second layer's conduction edge less the first's, and for holes the first layer's valence edge less the second's.", "barriers_eV": {"HSE06": {"electrons": -0.681, "holes": 0.167}, "HSE06 with spin–orbit coupling": {"electrons": -0.681, "holes": 0.172}}, "alignment_as_calculated": "of type II, with electrons in the second layer and holes in the first, whose edges lie 1.29 eV apart, though its smaller barrier is near enough to zero for the method's error to change the type", "first_layer": {"material": "AlAs", "cell": "four atoms", "unstrained_a_by_Vegards_law_A": 5.665, "mean_strain_in_plane_percent": -0.26, "strain_along_growth_axis_percent": 0.2, "mean_tensile_stress_in_plane_GPa": -0.5, "mean_bond_lengths_A": {"Al–As": 2.45}, "band_gap_eV": {"HSE06": 2.061, "HSE06 with spin–orbit coupling": 1.967}, "HSE06_valleys_above_conduction_edge_eV": {"X": [0.01, 0.01, 0.0], "Δ": [0.16, 0.16, 0.15], "L": [0.87, 0.87, 0.82, 0.82], "Γ": [0.86]}, "r2SCAN_splitting_of_top_two_valence_bands_eV": 0.021, "structure_before_relaxing": {"cell_A": [[3.995, 0.0, 0.0], [0.0, 5.65, 0.0], [0.0, 0.0, 4.012]], "symbols": ["Al", "As", "Al", "As"], "positions_A": [[0.0, 0.0, 1.003], [0.0, 1.412, 3.009], [1.998, 2.825, 3.009], [1.998, 4.238, 1.003]]}, "structure_after_relaxing": {"cell_A": [[3.995, 0.0, 0.0], [0.0, 5.65, 0.0], [0.0, 0.0, 4.014]], "symbols": ["Al", "As", "Al", "As"], "positions_A": [[0.0, 0.002, 1.003], [-0.0, 1.411, 3.01], [1.998, 2.827, 3.01], [1.998, 4.236, 1.003]]}}, "second_layer": {"material": "Hg0.25Zn0.75Se", "cell": "one special quasirandom structure of 32 atoms", "unstrained_a_by_Vegards_law_A": 5.776, "mean_strain_in_plane_percent": -2.18, "strain_along_growth_axis_percent": 1.88, "mean_tensile_stress_in_plane_GPa": -2.2, "mean_bond_lengths_A": {"Hg–Se": 2.626, "Zn–Se": 2.438}, "band_gap_eV": {"HSE06": 1.548, "HSE06 with spin–orbit coupling": 1.459}, "HSE06_valleys_above_conduction_edge_eV": {"Γ": [0.0], "L": [1.58, 1.6, 1.19, 1.22], "X": [2.06, 2.02, 1.7], "Δ": [2.16, 2.12, 1.79]}, "splitting_of_top_two_valence_bands_from_its_parents_under_this_strain_eV": 0.117, "small_cells_own_highest_level_above_the_valence_edge_eV": 0.025, "structure_before_relaxing": {"cell_A": [[7.99, 0.0, 0.0], [0.0, 11.3, 0.0], [0.0, 0.0, 8.277]], "symbols": ["Hg", "Se", "Hg", "Se", "Zn", "Se", "Zn", "Se", "Zn", "Se", "Hg", "Se", "Zn", "Se", "Zn", "Se", "Zn", "Se", "Hg", "Se", "Zn", "Se", "Zn", "Se", "Zn", "Se", "Zn", "Se", "Zn", "Se", "Zn", "Se"], "positions_A": [[0.0, 0.0, 1.035], [0.0, 1.412, 3.104], [1.998, 2.825, 3.104], [1.998, 4.238, 1.035], [0.0, 0.0, 5.173], [0.0, 1.412, 7.243], [1.998, 2.825, 7.243], [1.998, 4.238, 5.173], [0.0, 5.65, 1.035], [0.0, 7.062, 3.104], [1.998, 8.475, 3.104], [1.998, 9.888, 1.035], [0.0, 5.65, 5.173], [0.0, 7.062, 7.243], [1.998, 8.475, 7.243], [1.998, 9.888, 5.173], [3.995, 0.0, 1.035], [3.995, 1.412, 3.104], [5.993, 2.825, 3.104], [5.993, 4.238, 1.035], [3.995, 0.0, 5.173], [3.995, 1.412, 7.243], [5.993, 2.825, 7.243], [5.993, 4.238, 5.173], [3.995, 5.65, 1.035], [3.995, 7.062, 3.104], [5.993, 8.475, 3.104], [5.993, 9.888, 1.035], [3.995, 5.65, 5.173], [3.995, 7.062, 7.243], [5.993, 8.475, 7.243], [5.993, 9.888, 5.173]]}, "structure_after_relaxing": {"cell_A": [[7.99, 0.0, 0.0], [0.0, 11.3, 0.0], [0.0, 0.0, 8.322]], "symbols": ["Hg", "Se", "Hg", "Se", "Zn", "Se", "Zn", "Se", "Zn", "Se", "Hg", "Se", "Zn", "Se", "Zn", "Se", "Zn", "Se", "Hg", "Se", "Zn", "Se", "Zn", "Se", "Zn", "Se", "Zn", "Se", "Zn", "Se", "Zn", "Se"], "positions_A": [[-0.052, 0.037, 0.963], [0.008, 1.278, 3.259], [2.049, 2.93, 3.126], [2.0, 4.325, 0.906], [-0.032, -0.042, 5.275], [-0.005, 1.531, 7.14], [2.033, 2.868, 7.258], [2.009, 4.357, 5.327], [-0.014, 5.706, 0.996], [-0.109, 6.927, 3.129], [1.999, 8.512, 3.17], [2.1, 9.836, 0.908], [-0.016, 5.709, 5.261], [-0.002, 7.091, 7.288], [2.015, 8.442, 7.269], [2.004, 9.94, 5.365], [4.027, -0.019, 0.973], [3.996, 1.151, 3.115], [5.952, 2.92, 3.129], [5.995, 4.294, 0.9], [4.03, -0.011, 5.265], [4.012, 1.41, 7.284], [5.965, 2.861, 7.26], [5.981, 4.327, 5.337], [4.014, 5.702, 0.97], [4.094, 6.903, 3.113], [5.972, 8.445, 3.15], [5.88, 9.712, 1.042], [4.011, 5.712, 5.234], [4.002, 7.063, 7.259], [5.979, 8.468, 7.267], [5.988, 9.815, 5.219]]}}, "superlattice_before_relaxing": {"cell_A": [[7.99, 0.0, 0.0], [0.0, 11.3, 0.0], [0.0, 0.0, 32.7]], "symbols": ["Al", "As", "Al", "As", "Al", "As", "Al", "As", "Al", "As", "Al", "As", "Al", "As", "Al", "As", "Al", "As", "Al", "As", "Al", "As", "Al", "As", "Al", "As", "Al", "As", "Al", "As", "Al", "As", "Al", "As", "Al", "As", "Al", "As", "Al", "As", "Al", "As", "Al", "As", "Al", "As", "Al", "As", "Al", "As", "Al", "As", "Al", "As", "Al", "As", "Al", "As", "Al", "As", "Al", "As", "Al", "As", "Hg", "Se", "Hg", "Se", "Zn", "Se", "Zn", "Se", "Zn", "Se", "Hg", "Se", "Zn", "Se", "Zn", "Se", "Zn", "Se", "Hg", "Se", "Zn", "Se", "Zn", "Se", "Zn", "Se", "Zn", "Se", "Zn", "Se", "Zn", "Se", "Hg", "Se", "Hg", "Se", "Zn", "Se", "Zn", "Se", "Zn", "Se", "Hg", "Se", "Zn", "Se", "Zn", "Se", "Zn", "Se", "Hg", "Se", "Zn", "Se", "Zn", "Se", "Zn", "Se", "Zn", "Se", "Zn", "Se", "Zn", "Se"], "positions_A": [[7.99, 0.002, 1.003], [7.99, 1.411, 3.01], [1.998, 2.827, 3.01], [1.998, 4.236, 1.003], [7.99, 0.002, 5.017], [7.99, 1.411, 7.024], [1.998, 2.827, 7.024], [1.998, 4.236, 5.017], [7.99, 0.002, 9.031], [7.99, 1.411, 11.038], [1.998, 2.827, 11.038], [1.998, 4.236, 9.031], [7.99, 0.002, 13.045], [7.99, 1.411, 15.052], [1.998, 2.827, 15.052], [1.998, 4.236, 13.045], [7.99, 5.652, 1.003], [7.99, 7.061, 3.01], [1.998, 8.477, 3.01], [1.998, 9.886, 1.003], [7.99, 5.652, 5.017], [7.99, 7.061, 7.024], [1.998, 8.477, 7.024], [1.998, 9.886, 5.017], [7.99, 5.652, 9.031], [7.99, 7.061, 11.038], [1.998, 8.477, 11.038], [1.998, 9.886, 9.031], [7.99, 5.652, 13.045], [7.99, 7.061, 15.052], [1.998, 8.477, 15.052], [1.998, 9.886, 13.045], [3.995, 0.002, 1.003], [3.995, 1.411, 3.01], [5.993, 2.827, 3.01], [5.993, 4.236, 1.003], [3.995, 0.002, 5.017], [3.995, 1.411, 7.024], [5.993, 2.827, 7.024], [5.993, 4.236, 5.017], [3.995, 0.002, 9.031], [3.995, 1.411, 11.038], [5.993, 2.827, 11.038], [5.993, 4.236, 9.031], [3.995, 0.002, 13.045], [3.995, 1.411, 15.052], [5.993, 2.827, 15.052], [5.993, 4.236, 13.045], [3.995, 5.652, 1.003], [3.995, 7.061, 3.01], [5.993, 8.477, 3.01], [5.993, 9.886, 1.003], [3.995, 5.652, 5.017], [3.995, 7.061, 7.024], [5.993, 8.477, 7.024], [5.993, 9.886, 5.017], [3.995, 5.652, 9.031], [3.995, 7.061, 11.038], [5.993, 8.477, 11.038], [5.993, 9.886, 9.031], [3.995, 5.652, 13.045], [3.995, 7.061, 15.052], [5.993, 8.477, 15.052], [5.993, 9.886, 13.045], [7.938, 0.037, 17.018], [0.008, 1.278, 19.315], [2.049, 2.93, 19.181], [2.0, 4.325, 16.961], [7.958, 11.258, 21.331], [7.985, 1.531, 23.195], [2.033, 2.868, 23.314], [2.009, 4.357, 21.383], [7.976, 5.706, 17.051], [7.881, 6.927, 19.184], [1.999, 8.512, 19.225], [2.1, 9.836, 16.963], [7.974, 5.709, 21.317], [7.988, 7.091, 23.343], [2.015, 8.442, 23.324], [2.004, 9.94, 21.421], [4.027, 11.281, 17.028], [3.996, 1.151, 19.171], [5.952, 2.92, 19.184], [5.995, 4.294, 16.955], [4.03, 11.289, 21.321], [4.012, 1.41, 23.34], [5.965, 2.861, 23.316], [5.981, 4.327, 21.393], [4.014, 5.702, 17.026], [4.094, 6.903, 19.168], [5.972, 8.445, 19.206], [5.88, 9.712, 17.097], [4.011, 5.712, 21.289], [4.002, 7.063, 23.315], [5.979, 8.468, 23.322], [5.988, 9.815, 21.274], [7.938, 0.037, 25.34], [0.008, 1.278, 27.637], [2.049, 2.93, 27.504], [2.0, 4.325, 25.283], [7.958, 11.258, 29.653], [7.985, 1.531, 31.517], [2.033, 2.868, 31.636], [2.009, 4.357, 29.705], [7.976, 5.706, 25.373], [7.881, 6.927, 27.507], [1.999, 8.512, 27.547], [2.1, 9.836, 25.286], [7.974, 5.709, 29.639], [7.988, 7.091, 31.666], [2.015, 8.442, 31.646], [2.004, 9.94, 29.743], [4.027, 11.281, 25.351], [3.996, 1.151, 27.493], [5.952, 2.92, 27.507], [5.995, 4.294, 25.277], [4.03, 11.289, 29.643], [4.012, 1.41, 31.662], [5.965, 2.861, 31.638], [5.981, 4.327, 29.715], [4.014, 5.702, 25.348], [4.094, 6.903, 27.49], [5.972, 8.445, 27.528], [5.88, 9.712, 25.42], [4.011, 5.712, 29.611], [4.002, 7.063, 31.637], [5.979, 8.468, 31.644], [5.988, 9.815, 29.597]]}, "superlattice_after_relaxing": {"cell_A": [[7.99, 0.0, 0.0], [0.0, 11.3, 0.0], [0.0, 0.0, 32.7]], "symbols": ["Al", "As", "Al", "As", "Al", "As", "Al", "As", "Al", "As", "Al", "As", "Al", "As", "Al", "As", "Al", "As", "Al", "As", "Al", "As", "Al", "As", "Al", "As", "Al", "As", "Al", "As", "Al", "As", "Al", "As", "Al", "As", "Al", "As", "Al", "As", "Al", "As", "Al", "As", "Al", "As", "Al", "As", "Al", "As", "Al", "As", "Al", "As", "Al", "As", "Al", "As", "Al", "As", "Al", "As", "Al", "As", "Hg", "Se", "Hg", "Se", "Zn", "Se", "Zn", "Se", "Zn", "Se", "Hg", "Se", "Zn", "Se", "Zn", "Se", "Zn", "Se", "Hg", "Se", "Zn", "Se", "Zn", "Se", "Zn", "Se", "Zn", "Se", "Zn", "Se", "Zn", "Se", "Hg", "Se", "Hg", "Se", "Zn", "Se", "Zn", "Se", "Zn", "Se", "Hg", "Se", "Zn", "Se", "Zn", "Se", "Zn", "Se", "Hg", "Se", "Zn", "Se", "Zn", "Se", "Zn", "Se", "Zn", "Se", "Zn", "Se", "Zn", "Se"], "positions_A": [[7.99, 0.043, 1.02], [7.991, 1.508, 2.978], [2.0, 2.922, 2.994], [2.0, 4.292, 0.981], [7.991, 0.092, 4.979], [7.992, 1.51, 6.977], [2.001, 2.923, 7.001], [2.0, 4.331, 4.998], [7.992, 0.096, 8.972], [7.992, 1.5, 10.97], [2.002, 2.915, 11.005], [2.001, 4.333, 9.007], [7.993, 0.087, 12.967], [7.993, 1.631, 14.848], [2.055, 2.914, 14.986], [2.013, 4.341, 13.002], [7.994, 5.683, 1.005], [7.993, 7.154, 2.968], [2.0, 8.573, 3.002], [1.999, 9.965, 1.009], [7.992, 5.747, 4.983], [7.993, 7.155, 6.993], [2.0, 8.569, 7.004], [2.0, 9.978, 5.005], [7.992, 5.751, 9.005], [7.994, 7.159, 11.015], [1.997, 8.583, 11.01], [1.999, 9.984, 9.002], [7.995, 5.751, 13.027], [7.994, 7.128, 15.043], [2.012, 8.49, 14.97], [2.004, 9.983, 13.026], [4.0, 0.042, 0.998], [3.998, 1.504, 2.967], [5.994, 2.924, 3.004], [5.995, 4.303, 1.001], [3.998, 0.093, 4.981], [3.998, 1.504, 6.992], [5.994, 2.923, 7.0], [5.994, 4.332, 5.003], [3.999, 0.095, 9.002], [3.999, 1.497, 11.016], [5.994, 2.915, 10.997], [5.994, 4.334, 9.002], [3.998, 0.108, 13.042], [4.007, 1.463, 15.086], [5.947, 2.915, 14.948], [5.984, 4.352, 12.982], [3.995, 5.682, 1.012], [3.996, 7.153, 2.971], [5.994, 8.572, 2.978], [5.995, 9.957, 0.967], [3.997, 5.746, 4.981], [3.997, 7.155, 6.987], [5.994, 8.57, 7.003], [5.995, 9.974, 4.993], [3.998, 5.752, 8.994], [3.997, 7.177, 10.988], [5.999, 8.583, 11.034], [5.997, 9.979, 9.013], [3.996, 5.764, 12.982], [3.997, 7.102, 15.01], [5.984, 8.487, 15.024], [5.992, 9.981, 13.067], [7.914, 0.142, 16.862], [0.006, 1.13, 19.317], [2.034, 2.792, 19.202], [1.998, 4.278, 17.001], [7.956, 11.151, 21.361], [7.982, 1.416, 23.239], [2.031, 2.756, 23.333], [2.008, 4.246, 21.394], [7.971, 5.718, 16.993], [7.876, 6.818, 19.205], [1.99, 8.402, 19.221], [2.066, 9.805, 16.977], [7.971, 5.598, 21.334], [7.987, 6.98, 23.364], [2.011, 8.34, 23.355], [1.999, 9.825, 21.433], [4.025, 11.262, 16.993], [3.993, 1.037, 19.199], [5.963, 2.781, 19.195], [5.993, 4.244, 16.975], [4.026, 11.175, 21.345], [4.01, 1.3, 23.363], [5.963, 2.755, 23.338], [5.977, 4.214, 21.399], [4.012, 5.719, 16.981], [4.092, 6.809, 19.195], [5.976, 8.336, 19.233], [5.906, 9.676, 17.143], [4.009, 5.612, 21.32], [3.997, 6.953, 23.356], [5.977, 8.357, 23.353], [5.987, 9.708, 21.303], [7.932, -0.045, 25.42], [0.008, 1.197, 27.719], [2.054, 2.847, 27.539], [1.997, 4.215, 25.304], [7.959, 11.148, 29.715], [7.986, 1.363, 31.671], [2.002, 2.831, 31.767], [2.0, 4.245, 29.759], [7.973, 5.592, 25.392], [7.882, 6.812, 27.527], [2.002, 8.402, 27.574], [2.089, 9.736, 25.317], [7.969, 5.593, 29.654], [7.991, 7.036, 31.669], [2.0, 8.489, 31.823], [2.003, 9.822, 29.778], [4.024, 11.17, 25.378], [3.992, 1.059, 27.51], [5.944, 2.833, 27.555], [5.991, 4.183, 25.306], [4.028, 11.163, 29.639], [4.005, 1.358, 31.628], [5.994, 2.829, 31.809], [5.985, 4.205, 29.79], [4.011, 5.587, 25.396], [4.092, 6.78, 27.548], [5.97, 8.322, 27.545], [5.882, 9.608, 25.447], [4.01, 5.598, 29.685], [3.999, 7.043, 31.687], [5.995, 8.508, 31.747], [5.991, 9.705, 29.594]]}, "run_times": ["r²SCAN+rVV10 relaxation of a strained layer in VASP, 2 runs (4 to 32 atoms): 62 to 2,757 s each on 16 vCPUs (AMD EPYC, Intel Xeon).", "r²SCAN and HSE06 levels of a strained layer in VASP, 2 runs (4 to 32 atoms): 31 to 2,112 s each on 16 vCPUs (Intel Xeon).", "r²SCAN levels of a strained layer, without and with spin–orbit coupling, in VASP, 2 runs (4 to 32 atoms): 34 to 1,910 s each on 16 vCPUs (AMD EPYC, Intel Xeon).", "r²SCAN relaxation of the superlattice in VASP (128 atoms): 1,673 s on 60 vCPUs (AMD EPYC)."]}